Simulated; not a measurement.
{"formula": "Ba2Zn2P2O", "space_group": "C2/m", "property": "band gap", "method": {"name": "HSE06, without phonons or spin–orbit coupling, but for the values that name the coupling", "program": "our DFT code", "known_error": "In our tests on 150 semiconductors to which it gave 1 to 4 eV, HSE06 missed the measured gap by 0.3 eV on average, and was up to about 1 eV too narrow in ionic ones."}, "notes": ["Coordinates of k are in the reciprocal axes of the conventional cell."], "structure": {"cell": {"a": 12.029, "b": 4.027, "c": 7.359, "beta": 122.38}, "sites": [["Ba", "4i", 0.4535, 0, 0.7087], ["Zn", "4i", 0.1951, 0, 0.0826], ["P", "4i", 0.1927, 0, 0.7348], ["O", "2a", 0, 0, 0]], "relaxed_in": "r²SCAN", "starting_structure": "a calculated one from the Open Quantum Materials Database"}, "values": {"band_gap_eV": 1.62, "gap_type": "indirect", "valence_top_at": "Γ", "conduction_bottom_at": "zone-boundary point k = (1, 0, 0)", "least_direct_gap_eV": 1.71, "least_direct_gap_at": "zone-boundary point k = (1, 0, 0)", "band_gap_with_spin_orbit_eV": 1.61}, "ground_state": {"method": "r²SCAN", "program": "our DFT code", "energy_above_hull_meV_per_atom": 15, "band_gap_eV": 1.18, "magnetic_order": "none"}, "repeats": [{"of": "relaxation and ground state", "report": ["VASP relaxed Ba₂Zn₂P₂O again in r²SCAN, from our DFT code's structure but with its own starting spins, with VASP's own PAW files and energies of the elements. Our DFT code's values are in brackets.", "It has space group C2/m, with a = 12.028 Å (12.029 Å), b = 4.027 Å (4.027 Å), c = 7.361 Å (7.359 Å), β = 122.37° (122.38°), and no atom shifted by more than 0.003 Å within the cell.", "Formation energy: −1.402 eV per atom (−1.402).", "Volume: 21.51 Å³ per atom (21.50).", "Gap in HSE06: 1.63 eV (1.62).", "Gap in r²SCAN: 1.18 eV (1.18).", "For the gap, VASP ran HSE06 on a coarse k-mesh. Its gap is corrected by the change in our DFT code's from that mesh to the ground state's, which is under 0.01 eV."], "run_times": {"this_calculation": ["The learned potential PET-OMat, finite-difference Hessian to precondition DFT's relaxation (7 atoms): 10 s on 4 vCPUs (Intel Xeon).", "Our DFT code, HSE06 single point with band energies (7 atoms, 24 k-points, bands at 2 k-points): 9 s on 16 vCPUs (AMD EPYC)."]}}, {"of": "a study of the band edges with spin–orbit coupling", "report": ["VASP calculated the crystal again in r²SCAN with spin–orbit coupling, self-consistently and with no atom moved. VASP's levels were taken at the k-points of our DFT code's edges. The bands without the coupling are our DFT code's.", "Band gap with the coupling: 1.17 eV, indirect, from Γ to the zone-boundary point k = (1, 0, 0). Here k is in the reciprocal axes of the conventional cell.", "Without the coupling, neither edge is a threefold level that lies clear of the other bands, so no split-off energy is given.", "The crystal has an inversion, which with time reversal keeps every level twofold, so no band's spins are split."]}], "notes_on_the_results": {"notes": ["The gap with spin–orbit coupling is HSE06's, less the 0.01 eV that the coupling takes from the gap in r²SCAN on this structure."]}, "run_times": {"this_property": ["Our DFT code, HSE06 single point with band energies (7 atoms, 108 k-points, bands at 2 k-points): 17 s on 16 vCPUs (AMD EPYC).", "Our DFT code, r²SCAN+SOC single point with band energies (7 atoms, 60 k-points, with a search for the band edges over many further k-points): 11 s on 16 vCPUs (AMD EPYC).", "Together these used 7.5 vCPU-minutes.", "Of these, the runs added for a study of the band edges with spin–orbit coupling (methods run: r²SCAN+SOC) used 2.9 vCPU-minutes.", "A calculation may also rest on runs that weren't added for it."]}}